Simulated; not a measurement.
{"formula": "SrLa2AlN", "space_group": "P4/mmm", "property": "Bader charges", "method": {"name": "r²SCAN+rVV10, with Bader's analysis of the density", "program": "our DFT code", "known_error": "In our tests on over 100 crystals, our DFT code's and VASP's mean charges of an element differed by 0.01 e in the median, and by about 0.3 e at most, in perchlorates, where our DFT code's match a calculation with all the electrons."}, "notes": ["A Bader charge is not an oxidation state: in a salt it's usually smaller, and in an alloy it also counts how the atoms share the space.", "Our own script averages the atoms' charges, and gives any maximum of the density on a bond between two like atoms of a non-metal or metalloid to those atoms.", "Electrons between the atoms, as in an electride, count as an atom's unless the density has a maximum there."], "values": {"mean_charges_e": {"Sr": 1.26, "La": 1.31, "Al": -2.01, "N": -1.86}, "mean_basin_volumes_Å3": {"Sr": 19.8, "La": 26.0, "Al": 46.1, "N": 16.4}}, "structure": {"cell": {"a": 5.091, "c": 5.18}, "sites": [["Sr", "1a", 0, 0, 0], ["La", "2e", 0, 0.5, 0.5], ["Al", "1c", 0.5, 0.5, 0], ["N", "1b", 0, 0, 0.5]], "relaxed_in": "r²SCAN+rVV10", "starting_structure": "a calculated one from the Alexandria database"}, "ground_state": {"method": "r²SCAN+rVV10", "program": "our DFT code", "energy_above_hull_meV_per_atom": 58, "magnetic_order": "none"}, "run_times": {"this_property": ["Our DFT code, r²SCAN+rVV10 single point with Bader charges (5 atoms, 640 k-points): 18 s on 4 vCPUs (Intel Xeon)."]}}